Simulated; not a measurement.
{"formula": "Al3BN4", "space_group": "Cm", "property": "Pockels effect", "method": {"name": "r²SCAN perturbation theory for χ⁽²⁾, the Raman tensors, the Born charges and the vibrations at Γ, in a clamped cell at 0 K and at low optical frequency", "program": "The DFT code for χ⁽²⁾, the Raman tensors and the refractive indices for the vibrations, the Born charges and the clamped permittivity for the crystal's structure, with our own scripts for combining those by Veithen, Gonze and Ghosez's formula", "known_error": "In our tests of χ⁽²⁾, from which the electrons' part follows, on 17 crystals with gaps over 1.5 eV in r²SCAN, a main entry was typically 15% from the one measured with infrared light and at worst 3 times it, in NaNO₂, and small entries were far rougher."}, "notes": ["The electrons' response keeps r²SCAN's own gap, which is about 4.5 eV on its k-mesh, though a mesh can miss the band edges. The electrons' part of r doesn't rest on the vibrations, and is given for its own best directions.", "Here x lies along a, and z is normal to a and b.", "The remaining notes are on the crystal's structure and ground state.", "The gap in r²SCAN is typically 20 to 30% too narrow, by our tests."], "structure": {"cell": {"a": 10.835, "b": 2.993, "c": 5.17, "beta": 117.64}, "sites": [["Al", "2a", 0, 0, 0], ["Al", "2a", 0.2391, 0, 0.5791], ["Al", "2a", 0.4838, 0, 0.4781], ["B", "2a", 0.7332, 0, 0.0493], ["N", "2a", 0.0495, 0, 0.3857], ["N", "2a", 0.2869, 0, 0.2625], ["N", "2a", 0.5668, 0, 0.8904], ["N", "2a", 0.7998, 0, 0.8281]], "relaxed_in": "r²SCAN", "starting_structure": "an ordered model of a disordered alloy, made by putting other elements into a structure from the Materials Project or the Crystallography Open Database and relaxing it with the learned potential PET-OMat"}, "values": {"largest_r_pm_per_V": null, "largest_n3r_pm_per_V": null, "largest_n3r_over_the_permittivity_along_the_field_pm_per_V": null, "largest_electrons_part_pm_per_V": 0.48, "refractive_indices_for_light_polarised": {"at θ = 55° from z and φ = 180° from x": 2.102, "along b": 2.123, "at θ = 35° from z and φ = 0° from x": 2.136}}, "ground_state": {"method": "r²SCAN", "program": "dft", "energy_above_hull_meV_per_atom": 259, "magnetic_order": "none"}, "notes_on_the_results": {"notes": ["No r is given. A vibration at Γ is imaginary, at 141i cm⁻¹, so in r²SCAN the crystal would distort, unless zero-point motion or heat holds it. The ions' response is given only at a minimum. That vibration's kinetic energy is 55% N and 41% B. Moving the atoms along the vibration at 141i cm⁻¹ would lower the space group to P1.", "The structure was relaxed with older ones. The vibrations and the Born charges have the older ones too."]}, "run_times": {"this_property": ["r²SCAN DFPT Γ-point phonons, permittivity and Born charges with their ground state (8 atoms, 135 k-points, 135-point k-mesh for the density and further k-points of its own for the field's response): 9 s on 16 vCPUs (Intel Xeon).", "r²SCAN DFPT Raman tensors and χ⁽²⁾ with their ground state (8 atoms, 108 k-points, further k-points of its own for the field's response): 31 s on 16 vCPUs (Intel Xeon).", "Together these used 11 vCPU-minutes."]}}